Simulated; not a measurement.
{"formula": "Ti3NbPt12", "space_group": "P4/mmm", "property": "electric field gradients and quadrupole couplings", "method": {"name": "r²SCAN", "program": "dft", "known_error": "These runs use's own PAW data, which differ from the ground state's."}, "notes": ["The gradients are for atoms at rest. Vzz is the tensor's principal value of largest size. A coupling is the size of eQVzz/h, for the isotope's tabulated quadrupole moment Q (Stone, IAEA, INDC(NDS)-0833, 2021). A site's number counts its element's sites in the structure's order.", "Spin–orbit coupling is left out, which can move the gradients at and beside Pt. In our tests it moved some heavy elements' by next to nothing, and Bi's in Bi₂Se₃ by over half."], "caution": "Some of these results are doubtful; see the notes after them.", "structure": {"cell": {"a": 3.933, "c": 15.754}, "sites": [["Ti", "1a", 0, 0, 0], ["Ti", "2g", 0, 0, 0.2462], ["Nb", "1b", 0, 0, 0.5], ["Pt", "1c", 0.5, 0.5, 0], ["Pt", "1d", 0.5, 0.5, 0.5], ["Pt", "2h", 0.5, 0.5, 0.2491], ["Pt", "4i", 0, 0.5, 0.1244], ["Pt", "4i", 0, 0.5, 0.3736]], "relaxed_in": "r²SCAN", "starting_structure": "a calculated one from the Alexandria database"}, "values": {"sites": {"Ti1": {"Vzz_1e21_V_per_m2": -0.09, "asymmetry": 0.0, "isotope": "49Ti", "quadrupole_coupling_size_MHz": 0.508, "highest_NQR_line_MHz": 0.109}, "Ti2": {"Vzz_1e21_V_per_m2": -0.21, "asymmetry": 0.0, "isotope": "49Ti", "quadrupole_coupling_size_MHz": 1.24, "highest_NQR_line_MHz": 0.266}, "Nb": {"Vzz_1e21_V_per_m2": 1.67, "asymmetry": 0.0, "isotope": "93Nb", "quadrupole_coupling_size_MHz": 12.9, "highest_NQR_line_MHz": 2.15}, "Pt1": {"Vzz_1e21_V_per_m2": -8.67, "asymmetry": 0.0, "Vzz_axis": "along c"}, "Pt2": {"Vzz_1e21_V_per_m2": -4.27, "asymmetry": 0.0, "Vzz_axis": "along c"}, "Pt3": {"Vzz_1e21_V_per_m2": -8.95, "asymmetry": 0.0, "Vzz_axis": "along c"}, "Pt4": {"Vzz_1e21_V_per_m2": -8.49, "asymmetry": 0.03, "Vzz_axis": "at right angles to c"}, "Pt5": {"Vzz_1e21_V_per_m2": -7.92, "asymmetry": 0.02, "Vzz_axis": "at right angles to c"}}}, "ground_state": {"method": "r²SCAN", "program": "dft", "energy_above_hull_meV_per_atom": 41, "magnetic_order": "none"}, "notes_on_the_results": {"notes": ["By Löwdin's projections in the DFT code, Pt1's d orbitals hold 8.98 electrons, and dxy + dx²−y² − (dxz + dyz)/2 − dz² is −0.01, with z along the axis of Vzz; Pt3's d orbitals hold 8.97 electrons, and dxy + dx²−y² − (dxz + dyz)/2 − dz² is −0.01, with z along the axis of Vzz; Pt4's d orbitals hold 8.97 electrons, and dxy + dx²−y² − (dxz + dyz)/2 − dz² is −0.01, with z along the axis of Vzz. These counts move charge from anions to cations, so they compare only between sites with like neighbours, and to about 0.03 electron. A positive imbalance makes Vzz more positive, but uneven p orbitals, which aren't counted, often outweigh it.", "The gradient at Pt1, Pt2, Pt3, Pt4 and Pt5 is what is left of large parts that cancel.", "At Ti1, Ti2 and Nb, a coarser mesh of k-points may change the gradient by up to a quarter, or by 0.04 × 10²¹ V/m² where it is small.", "We haven't compared a gradient at Pt1, Pt2, Pt3, Pt4 and Pt5 with measurement, so the known error doesn't cover it."]}, "run_times": {"this_property": ["r²SCAN single point with electric field gradients (16 atoms, 768 k-points): 82 s on 4 vCPUs (Intel Xeon).", "r²SCAN single point with electric field gradients on a coarser k-mesh as a check (16 atoms, 392 k-points): 2.1 min on 4 vCPUs (Intel Xeon).", "r²SCAN single point (16 atoms, 864 k-points): 47 s on 16 vCPUs (Intel Xeon).", "Together these used 27 vCPU-minutes."]}}